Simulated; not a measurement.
{"fragment": "MoHCp", "formula": "MoC5H6", "abbreviations": {"Cp": "cyclopentadienyl, C5H5"}, "face": "Mo(111)", "about": "Part of a network of reactions for the thermal atomic layer deposition of Mo on itself. The slab was cut from the crystal at rev-vdW-DF2's lattice (a = 3.149 Å), and is 9.7 Å thick, with its lowest 50% of atoms held. In rev-vdW-DF2 its surface energy is 8% above that of the lowest face that was tried, (110). In rev-vdW-DF2's tests of this slab with Cl, CO and an adatom, a finer k-mesh than the energies' moved an energy of adsorption by up to 0.03 eV (1.5%), a wider cell (where the site was the same) by 0.010 eV (0.6%), and more held layers by 0.06 eV (3.7%), where the percentages are of those energies' mean size.", "method": "Plane-wave PAW DFT. rev-vdW-DF2 made the structures and vibrations, from starts that learned potentials proposed, and r²SCAN+rVV10, optB88-vdW and RPBE are single points on those structures. optB88-vdW is close kin to rev-vdW-DF2, so their agreement shows little, and RPBE has no dispersion, so it binds large fragments too weakly. A star marks what is adsorbed. Each fragment is alone in its cell on a clean face, where a film that grows is crowded and rough. Energies are electronic, with no zero-point energy unless they say so. The slab is Mo84, with its lowest 42 atoms held, in a cell of 1.20 nm² by 27.5 Å, with a dipole correction. Its k-mesh is 2×2 shifted for structures and 3×3 shifted for energies, which are extrapolated from a Gaussian smearing of 0.2 eV. Each energy had a search for lower electronic states. rev-vdW-DF2's also tested for a magnet, and the other methods have spin only where it found one. Free molecules and solids were relaxed in rev-vdW-DF2 too, in cells and meshes of their own, and each method has one cutoff for them and the slab. Atoms count as bonded within 1.22 times the sum of their covalent radii plus 0.1 Å, and hollows of different stacking aren't told apart. Wavenumbers are with the slab held still, so by the reduced mass the stretch of a bond to one of its atoms is too low, by up to about half where that atom is much the lighter.", "search": "The learned potential PET-MAD relaxed 112 starts, which were made by docking it at random sites. It then tried 96 changes to the lowest. Another learned potential relaxed 144 more starts. DFT relaxed 5 of the proposed structures.", "known_errors": ["Against 9 binding energies of H, O and small molecules on Ru, Rh and Ir, derived from measurements, the mean absolute error was 0.33 eV (29% of the mean size) in rev-vdW-DF2, 0.49 (43%) in r²SCAN+rVV10, 0.33 (29%) in optB88-vdW and 0.29 (25%) in RPBE. In rev-vdW-DF2, all of them were too strong. RPBE's error is mostly that of NH₃ and two alkanes, which it binds too weakly or not at all. In rev-vdW-DF2, 7 differences between them of over 0.2 eV (0.61 on average) were 25% off, and 100% had the right sign. So rev-vdW-DF2 missed our pass mark (0.2 eV and 25%, with differences under 50% off and 85% right in sign). Trends between faces are barely tested. No measured case had a halogen, a precursor or a large ligand, or was on Mo or a compound.", "In all 26 whole reactions that were checked against tabulated enthalpies (of metal halides, carbonyls and RuO₄), all four methods put the way from the gaseous precursor to the film too far uphill, by a mean 1.6 to 1.9 eV a molecule (47% to 57% of the mean size). Their spread doesn't show this error, and how it's shared among the steps is unknown.", "A random 75 early fragments were searched again, about three times as hard and from another seed. In rev-vdW-DF2 that found a state over 0.1 eV lower (3% of a mean formation energy) in 6 of them, by at most 0.8 eV. The larger ones among them had had about 50 to 65 starts on PET-MAD, where later ones have 112."], "first_starts_that_became_something_else_on_PET-MAD": {"MoH2(cyclo[CCHCHCHCH])*": 5, "MoH3* + cyclo[CCCHCHCH]*": 1, "MoH3(cyclo[CCCHCHCH])*": 1, "MoH(cyclo[CCHCHCHCH])* + H*": 1, "others": 1}, "formation_energy_eV": {"reaction": "Mo(solid) + 5 CH4(g) → MoH(Cp)* + 7 H2(g)", "rev-vdW-DF2": 2.89, "r²SCAN+rVV10": 3.27, "optB88-vdW": 2.95, "RPBE": 4.35, "range": "1.46 eV, 43% of their mean size (0.38 eV without RPBE)", "signs": "agree"}, "in_rev-vdW-DF2": {"bonded": "Mo to 7 Mo; H to 2 Mo", "bonds_to_the_slab_Å": {"Mo1–Mo(s)": [2.65, 2.71, 2.74, 2.86, 3.06, 3.15, 3.17], "H12–Mo(s)": [1.98, 1.98]}, "own_bonds_Å": {"Mo1–C2": 2.31, "Mo1–C4": 2.33, "C2–C4": 1.44, "Mo1–C6": 2.36, "C4–C6": 1.42, "Mo1–C8": 2.37, "C6–C8": 1.43, "Mo1–C10": 2.36, "C2–C10": 1.44, "C8–C10": 1.42, "Mo1–H12": 1.93}, "bader_charge_e": -0.37, "bader_charges_e": {"Mo1": 0.49, "C2": -0.21, "C4": -0.13, "C6": -0.13, "C8": -0.12, "C10": -0.12}, "work_function_eV": {"clean": 4.27, "with_it": 3.87}, "d_band_centre_of_the_bonded_atoms_when_clean_eV": -0.17, "largest_move_of_a_slab_atom_Å": 0.13, "wavenumbers_cm-1": "42 56 65 129 146 148 317 332 342 570 577 767 773 792 801 811 858 867 872 971 980 985 1032 1044 1089 1113 1231 1324 1344 1390 1401 2976 3132 3141 3147 3156", "poses_and_their_eV_above_it_on_the_structures_mesh": [["Mo to 7 Mo; H to 2 Mo", 0.0], ["Mo to 7 Mo; C to 2 Mo (×2); H to 1 Mo (×2); C to 1 Mo (×2)", 0.19], ["Mo to 7 Mo; C to 1 Mo (×2); C to 2 Mo (×2); H to 1 Mo; H to 2 Mo", 0.26], ["Mo to 7 Mo; C to 1 Mo (×2); C to 2 Mo (×2); H to 2 Mo", 0.37]], "structure_Å": "Mo1 0.00 0.00 1.08; C2 1.56 -0.60 2.67; H3 2.60 -0.93 2.54; C4 0.42 -1.47 2.84; H5 0.43 -2.55 2.72; C6 -0.69 -0.68 3.23; H7 -1.69 -1.04 3.45; C8 -0.25 0.68 3.33; H9 -0.87 1.53 3.61; C10 1.13 0.73 3.01; H11 1.76 1.62 3.01; H12 -1.65 1.00 1.03; Mo(s) -0.03 0.07 -1.57; Mo(s) -2.58 0.57 -0.67; Mo(s) 1.66 2.02 -0.69; Mo(s) 0.81 -2.35 -0.69; Mo(s) -1.71 -1.88 0.06; Mo(s) -0.86 2.52 0.04; Mo(s) 2.48 -0.40 0.07"}, "run_times": ["a search for a fragment's poses with the learned potential PET-MAD (96 atoms): 1,213 s on 16 vCPUs (Intel Xeon).", "relaxations with a learned potential, and not DFT (96 atoms): 23 s on one shared H100.", "rev-vdW-DF2 relaxation of a slab, 6 runs (84 to 96 atoms): 71 to 1,561 s each on 16 vCPUs (AMD EPYC, Intel Xeon).", "rev-vdW-DF2 single point on a slab, with a search for lower electronic states, 3 runs (84 to 96 atoms): 73 to 1,474 s each on 16 vCPUs (AMD EPYC, Intel Xeon).", "r²SCAN+rVV10 single point on a slab, with a search for lower electronic states, 2 runs (84 to 96 atoms): 220 to 342 s each on 16 vCPUs (AMD EPYC, Intel Xeon).", "optB88-vdW single point on a slab, with a search for lower electronic states, 2 runs (84 to 96 atoms): 70 to 135 s each on 16 vCPUs (AMD EPYC).", "RPBE single point on a slab, with a search for lower electronic states, 2 runs (84 to 96 atoms): 80 to 140 s each on 16 vCPUs (AMD EPYC, Intel Xeon).", "rev-vdW-DF2 force constants of an adsorbate by finite differences in the DFT code, 2 runs (96 atoms): 1,213 to 2,893 s each on 16 vCPUs (AMD EPYC, Intel Xeon)."]}